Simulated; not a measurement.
{"formula": "Pd4CuZn5", "space_group": "P4/mmm", "property": "orbital make-up of the electronic states", "method": {"name": "r²SCAN, with Löwdin's projections of the states", "program": "our DFT code", "known_error": "In our tests on 61 crystals, our DFT code and VASP agreed within 0.05 eV on a centre and 1 point on a share nine times in ten, but another choice of orbitals often changes a share by 10 to 60% of itself, and typically moves a centre by 0.1 eV, or by 0.3 for an early metal's d and 0.7 for a metal's p."}, "notes": ["Our DFT code projects the states on free atoms' orbitals, made orthogonal by Löwdin's method, and our own script averages over energy, so counts and shares are approximate.", "A shell's centre is the mean energy of the middle 80% of its filled states, over all its element's atoms, and its marks are the means around their 10% and 90% points. Its count includes its share of the bonds, so a formally empty shell has one too.", "In our tests against measurement (in arXiv:1505.05245 and arXiv:2007.11150), r²SCAN put the d states of Zn and Cd 1.6 to 3.2 eV too high.", "Energies are from the Fermi level, and states are counted down to −12 eV, or −17 for Zn 3d. A shell may have gaps between its marks, so its centre is a mean and needn't be a level. Weight in a distant band can pull a mark far out, and the centre too.", "Densities of states are of both spins, and are converged to about 5%, except beside narrow peaks and in dips. Those at the Fermi level are averaged over about 0.1 eV, so beside a steep edge they take in its tail."], "caution": "Some of these results are doubtful; see the notes after them.", "values": {"filled_shells": {"Pd 4d": {"electrons_per_atom": 9.6, "centre_eV": -3.37, "lower_mark_eV": -5.6, "upper_mark_eV": -2.0}, "Cu 3d": {"electrons_per_atom": 9.8, "centre_eV": -3.43, "lower_mark_eV": -4.6, "upper_mark_eV": -2.6}, "Zn 3d": {"electrons_per_atom": 10.0, "centre_eV": -7.57, "lower_mark_eV": -7.9, "upper_mark_eV": -6.8}}, "states_at_the_fermi_level_per_eV_per_atom": 0.23, "mean_states_per_eV_per_atom_in_ranges_from_the_fermi_level": {"−1.5 to 0 eV": 0.27, "−0.3 to 0 eV": 0.24, "0 to 0.3 eV": 0.27, "0 to 1.5 eV": 0.28}, "shares_at_the_fermi_level_percent": {"Pd 4d": 23, "Cu 3d": 3, "Zn 3d": 1, "the rest": 73}, "states_at_the_fermi_level_per_eV_per_atom_of_its_element": {"Pd 4d": 0.13, "Cu 3d": 0.066, "Zn 3d": 0.006}}, "structure": {"cell": {"a": 2.91, "c": 16.104}, "sites": [["Pd", "2g", 0, 0, 0.1935], ["Pd", "2g", 0, 0, 0.3974], ["Cu", "1a", 0, 0, 0], ["Zn", "1d", 0.5, 0.5, 0.5], ["Zn", "2h", 0.5, 0.5, 0.0913], ["Zn", "2h", 0.5, 0.5, 0.2949]], "relaxed_in": "r²SCAN", "starting_structure": "a calculated one from the Alexandria database"}, "ground_state": {"method": "r²SCAN", "program": "our DFT code", "energy_above_hull_meV_per_atom": 10, "magnetic_order": "none"}, "notes_on_the_results": {"notes": ["Within 1.5 eV of the Fermi level the density of states, per eV and atom and averaged over about 0.1 eV, is highest (0.35) at −1.30 eV. Within 1.5 eV of the Fermi level it is lowest (0.22) at −0.30 eV.", "The rest of the states lies in shells that aren't named, such as most elements' outer s, or in no orbital, as between the atoms. At the Fermi level it is so large that the named shells are a poor description. Most metals' empty p shells aren't projected on, so their neighbours' counts and shares take in part of that weight."]}, "run_times": {"this_property": ["Our DFT code, r²SCAN single point with density of states (10 atoms, 432 k-points, 1,936-point k-mesh for the density of states): 18 s on 16 vCPUs (AMD EPYC)."]}}